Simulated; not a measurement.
{"material": "amorphous Mg₀.₈Nb₀.₂O₁.₁₁N₀.₁₂ on monolayer MoTe₂", "family": "amorphous insulators on monolayer channels", "design": {"channel": "MoTe2", "host": "Mg", "guest": "Nb", "share": 0.2, "nitrogen": 0.1}, "what": "one cell of amorphous Mg₀.₈Nb₀.₂O₁.₁₁N₀.₁₂", "formula": "Mg44Nb11N7O61", "method": "Quenched from the melt with the learned potential PET-MAD, which also gave the vibrations, and relaxed with its cell in r²SCAN (our DFT code). The gap with vibrations is from one snapshot, so its difference from the gap at rest is noisy. A gap is at Γ. It passes over one filled level for every 20 anions, and up to as many empty ones that are spread over fewer than ten atoms. The optical permittivity is from r²SCAN in VASP.", "check_against_measurements": {"summary": "This method failed its check, against 20 barriers for holes by photoemission on MoS₂ and WS₂ of one or more layers. A change of insulator was 1.31 eV off (root mean square), where 0.5 was allowed and predicting no change gives 1.28. The values were 1.0 eV off, and the worst, one each of TiO₂ and ZnO, 2.5 eV. Three changes of channel on silica were 0.95 eV off, against 0.57. Six conduction edges by internal photoemission were from 0.4 eV too low to 1.4 eV too high. These figures are from before hydrogen was tethered to the anions in the melt. The channel's gap, which the barrier for electrons subtracts, is unchecked, as are the density, the permittivity and the bonds.", "properties": {}}, "caveats": ["By our own rule, a cell is partly crystallised if its cations' strongest Bragg peak is over half a perfect crystal's. Glassy ones have 0.15 to 0.4 of it, and some lie between.", "The hybrid's gaps of these glasses can miss those of real films by about 2 eV either way. Silica's is 9.9 eV against a measured 8.9 (Afanas'ev and Stesmans, 2000)."], "quench_ps": 14.7, "partly_crystallised": false, "density_g_cm3": 3.5, "optical_permittivity_zz": 3.511, "gap_ev": {"r2scan": 3.661, "hse06": 4.691, "dielectric_dependent_pbe0": 5.759, "dielectric_dependent_pbe0_with_vibrations": 5.265}, "cations": {"Mg": {"anions_around": 4.682, "median_bond_angstrom": 2.042}, "Nb": {"anions_around": 5.182, "median_bond_angstrom": 1.94}}, "largest_force_left_ev_angstrom": 0.031, "structure_from_learned_potential": {"lattice_angstrom": [[11.472, 0.0, 0.0], [0.0, 11.472, 0.0], [0.0, 0.0, 11.472]], "sites_fractional": [["O", 0.0562, 0.3573, 0.3487], ["Nb", 0.0842, 0.7459, 0.7421], ["O", 0.1902, 0.3818, 0.1327], ["Mg", 0.7606, 0.06, 0.6391], ["Mg", 0.458, 0.423, 0.8352], ["Mg", 0.72, 0.2719, 0.1861], ["Mg", 0.8336, 0.6122, 0.8585], ["O", 0.5903, 0.0433, 0.7261], ["N", 0.3092, 0.3296, 0.4726], ["O", 0.8902, 0.9545, 0.9868], ["Mg", 0.0797, 0.4478, 0.773], ["Mg", 0.9698, 0.2145, 0.844], ["Nb", 0.6172, 0.0211, 0.1132], ["Mg", 0.1328, 0.3063, 0.4976], ["O", 0.1196, 0.1727, 0.7601], ["O", 0.8313, 0.814, 0.8019], ["Mg", 0.2665, 0.8615, 0.8874], ["O", 0.5961, 0.31, 0.8383], ["Mg", 0.6174, 0.4633, 0.613], ["O", 0.5345, 0.7578, 0.6624], ["O", 0.3647, 0.9741, 0.5408], ["Mg", 0.6768, 0.1846, 0.9238], ["Mg", 0.3988, 0.6491, 0.6966], ["Nb", 0.8883, 0.6908, 0.215], ["Mg", 0.7022, 0.5397, 0.091], ["Mg", 0.8887, 0.1167, 0.0584], ["Mg", 0.4992, 0.7448, 0.4977], ["Nb", 0.9438, 0.2438, 0.3228], ["O", 0.3319, 0.0072, 0.8163], ["O", 0.0746, 0.3637, 0.9416], ["Nb", 0.4585, 0.0116, 0.3951], ["O", 0.5363, 0.9523, 0.2497], ["Mg", 0.5448, 0.7594, 0.2129], ["O", 0.5843, 0.4032, 0.4508], ["O", 0.7982, 0.484, 0.9653], ["O", 0.9615, 0.232, 0.5158], ["O", 0.9217, 0.3621, 0.7497], ["Mg", 0.2374, 0.7413, 0.1231], ["O", 0.7312, 0.5363, 0.7251], ["O", 0.7649, 0.0688, 0.1825], ["O", 0.6379, 0.4159, 0.1922], ["O", 0.4558, 0.4825, 0.6654], ["Mg", 0.5525, 0.2093, 0.7049], ["Mg", 0.4319, 0.2217, 0.0691], ["Mg", 0.2424, 0.8437, 0.5568], ["Mg", 0.6236, 0.5288, 0.3298], ["O", 0.8002, 0.7403, 0.5523], ["Mg", 0.6524, 0.2475, 0.4561], ["O", 0.4015, 0.406, 0.0063], ["O", 0.3347, 0.6932, 0.5102], ["O", 0.0004, 0.0916, 0.3069], ["O", 0.3129, 0.0213, 0.3095], ["O", 0.6089, 0.1948, 0.0817], ["Nb", 0.7766, 0.8345, 0.9669], ["Mg", 0.7034, 0.7191, 0.6975], ["O", 0.7598, 0.6019, 0.2409], ["Mg", 0.4959, 0.9871, 0.886], ["Mg", 0.1046, 0.4874, 0.2444], ["Mg", 0.3105, 0.3942, 0.6461], ["O", 0.4542, 0.045, 0.0559], ["O", 0.6472, 0.8472, 0.0874], ["O", 0.4369, 0.5049, 0.3096], ["N", 0.8585, 0.7153, 0.0347], ["O", 0.4357, 0.8327, 0.9313], ["O", 0.4335, 0.5932, 0.8593], ["Mg", 0.9302, 0.4059, 0.0381], ["O", 0.5905, 0.6968, 0.3693], ["O", 0.1435, 0.4433, 0.607], ["O", 0.2557, 0.4286, 0.8197], ["O", 0.0768, 0.8328, 0.8935], ["O", 0.1117, 0.8744, 0.4399], ["O", 0.9628, 0.6507, 0.3582], ["Mg", 0.4773, 0.4588, 0.1486], ["O", 0.8317, 0.4559, 0.5084], ["N", 0.5393, 0.6218, 0.0929], ["O", 0.0418, 0.6787, 0.5877], ["Mg", 0.0396, 0.0874, 0.6264], ["Mg", 0.8478, 0.9993, 0.3237], ["O", 0.2862, 0.2176, 0.9703], ["O", 0.1633, 0.1307, 0.5145], ["Mg", 0.7529, 0.3898, 0.835], ["O", 0.7816, 0.238, 0.352], ["O", 0.4107, 0.2871, 0.223], ["N", 0.7126, 0.2528, 0.6201], ["O", 0.833, 0.2384, 0.9451], ["Nb", 0.2394, 0.4457, 0.9863], ["Mg", 0.3277, 0.158, 0.5464], ["Mg", 0.898, 0.6101, 0.5119], ["O", 0.0154, 0.6079, 0.8319], ["Mg", 0.0683, 0.9275, 0.0451], ["Mg", 0.7176, 0.8188, 0.4269], ["Mg", 0.1377, 0.2354, 0.0579], ["Mg", 0.9467, 0.9454, 0.816], ["N", 0.4972, 0.1644, 0.4331], ["O", 0.1878, 0.6023, 0.34], ["O", 0.8286, 0.834, 0.2846], ["Mg", 0.1005, 0.7489, 0.3306], ["Mg", 0.3493, 0.644, 0.3402], ["O", 0.367, 0.7729, 0.2282], ["O", 0.0627, 0.7731, 0.1619], ["Mg", 0.3565, 0.9418, 0.1595], ["O", 0.236, 0.8954, 0.0532], ["N", 0.2434, 0.7504, 0.7289], ["Nb", 0.4321, 0.3449, 0.3733], ["Nb", 0.8581, 0.3285, 0.6011], ["O", 0.6606, 0.0117, 0.9486], ["Mg", 0.0369, 0.6617, 0.0073], ["Mg", 0.1537, 0.0284, 0.3806], ["O", 0.6692, 0.7088, 0.881], ["O", 0.9085, 0.2807, 0.1651], ["Nb", 0.2723, 0.1599, 0.816], ["Mg", 0.946, 0.8497, 0.5351], ["O", 0.8999, 0.0903, 0.7348], ["O", 0.041, 0.9036, 0.6719], ["Mg", 0.1756, 0.5861, 0.5149], ["Mg", 0.5065, 0.9282, 0.6386], ["Nb", 0.5194, 0.6928, 0.9484], ["O", 0.8252, 0.9769, 0.4929], ["N", 0.3734, 0.2295, 0.7081], ["O", 0.9849, 0.5453, 0.1349], ["O", 0.2101, 0.6039, 0.0203], ["O", 0.0526, 0.1011, 0.0255], ["O", 0.5697, 0.9076, 0.4764]]}, "structure_after_r2scan": {"lattice_angstrom": [[11.423, 0.098, 0.11], [0.098, 11.34, 0.087], [0.11, 0.087, 11.594]], "sites_fractional": [["O", 0.0561, 0.3604, 0.3494], ["Nb", 0.0847, 0.7441, 0.7429], ["O", 0.188, 0.3795, 0.1297], ["Mg", 0.7613, 0.0608, 0.6414], ["Mg", 0.4567, 0.4201, 0.8357], ["Mg", 0.7208, 0.2629, 0.1831], ["Mg", 0.836, 0.6135, 0.8549], ["O", 0.5908, 0.0394, 0.7254], ["N", 0.3101, 0.3336, 0.473], ["O", 0.8897, 0.9553, 0.983], ["Mg", 0.0804, 0.4448, 0.7745], ["Mg", 0.9701, 0.2108, 0.8475], ["Nb", 0.6145, 0.0197, 0.1133], ["Mg", 0.1328, 0.3093, 0.4966], ["O", 0.1205, 0.1731, 0.7576], ["O", 0.8398, 0.8098, 0.8018], ["Mg", 0.2651, 0.8589, 0.8895], ["O", 0.5956, 0.3085, 0.8377], ["Mg", 0.6191, 0.4585, 0.6136], ["O", 0.5312, 0.7559, 0.6631], ["O", 0.3613, 0.9738, 0.5419], ["Mg", 0.6753, 0.1833, 0.9242], ["Mg", 0.3995, 0.6464, 0.7039], ["Nb", 0.887, 0.6961, 0.2166], ["Mg", 0.709, 0.5413, 0.094], ["Mg", 0.8868, 0.1168, 0.056], ["Mg", 0.4968, 0.7413, 0.5006], ["Nb", 0.9454, 0.2466, 0.322], ["O", 0.3329, 0.0048, 0.8159], ["O", 0.0758, 0.367, 0.9416], ["Nb", 0.4574, 0.0109, 0.3954], ["O", 0.5396, 0.9527, 0.2523], ["Mg", 0.5463, 0.7568, 0.2124], ["O", 0.5833, 0.402, 0.4514], ["O", 0.8016, 0.4868, 0.965], ["O", 0.9598, 0.2335, 0.5157], ["O", 0.9225, 0.36, 0.7506], ["Mg", 0.2354, 0.7413, 0.1247], ["O", 0.7333, 0.5324, 0.7237], ["O", 0.7633, 0.0718, 0.1778], ["O", 0.6452, 0.413, 0.1939], ["O", 0.457, 0.481, 0.6672], ["Mg", 0.5535, 0.2086, 0.7067], ["Mg", 0.4266, 0.2223, 0.0705], ["Mg", 0.2385, 0.8444, 0.5568], ["Mg", 0.6249, 0.5261, 0.3291], ["O", 0.7981, 0.7414, 0.5533], ["Mg", 0.6549, 0.245, 0.457], ["O", 0.402, 0.4032, 0.0082], ["O", 0.3314, 0.6939, 0.5069], ["O", 0.0034, 0.0929, 0.3053], ["O", 0.3131, 0.0202, 0.3099], ["O", 0.604, 0.1946, 0.0799], ["Nb", 0.7757, 0.8364, 0.9631], ["Mg", 0.7007, 0.7155, 0.696], ["O", 0.7589, 0.6057, 0.2419], ["Mg", 0.4962, 0.9845, 0.8876], ["Mg", 0.1058, 0.4893, 0.2436], ["Mg", 0.312, 0.3946, 0.6454], ["O", 0.4528, 0.0431, 0.057], ["O", 0.6424, 0.8453, 0.0842], ["O", 0.4395, 0.5051, 0.3059], ["N", 0.8555, 0.7188, 0.0389], ["O", 0.4333, 0.8305, 0.934], ["O", 0.4391, 0.5905, 0.8627], ["Mg", 0.9342, 0.4114, 0.0405], ["O", 0.5873, 0.6948, 0.3703], ["O", 0.1431, 0.4437, 0.6089], ["O", 0.2584, 0.4302, 0.8205], ["O", 0.0785, 0.8313, 0.8943], ["O", 0.1095, 0.8753, 0.4406], ["O", 0.9607, 0.6529, 0.3584], ["Mg", 0.4827, 0.4535, 0.1477], ["O", 0.832, 0.4564, 0.5064], ["N", 0.5425, 0.6189, 0.0923], ["O", 0.042, 0.6805, 0.5892], ["Mg", 0.0401, 0.0901, 0.6262], ["Mg", 0.8424, 0.0079, 0.3267], ["O", 0.2852, 0.2162, 0.9682], ["O", 0.1644, 0.1328, 0.5137], ["Mg", 0.755, 0.3887, 0.8408], ["O", 0.7825, 0.2271, 0.3492], ["O", 0.4127, 0.2869, 0.2244], ["N", 0.7114, 0.2554, 0.6204], ["O", 0.8291, 0.2394, 0.946], ["Nb", 0.2401, 0.4467, 0.9858], ["Mg", 0.3279, 0.1585, 0.5472], ["Mg", 0.8996, 0.6112, 0.513], ["O", 0.0172, 0.6064, 0.834], ["Mg", 0.0661, 0.929, 0.0417], ["Mg", 0.7153, 0.8172, 0.4265], ["Mg", 0.1332, 0.2354, 0.0539], ["Mg", 0.9495, 0.9465, 0.8157], ["N", 0.498, 0.1633, 0.4326], ["O", 0.1888, 0.6037, 0.3372], ["O", 0.8246, 0.8403, 0.2857], ["Mg", 0.0977, 0.7517, 0.3313], ["Mg", 0.351, 0.6456, 0.3395], ["O", 0.3676, 0.7731, 0.2241], ["O", 0.0593, 0.7768, 0.1633], ["Mg", 0.3528, 0.9413, 0.1594], ["O", 0.2334, 0.898, 0.0537], ["N", 0.2434, 0.7468, 0.7297], ["Nb", 0.4335, 0.3446, 0.3731], ["Nb", 0.8575, 0.3304, 0.6042], ["O", 0.6606, 0.0098, 0.9473], ["Mg", 0.0358, 0.6659, 0.0069], ["Mg", 0.1538, 0.0305, 0.3824], ["O", 0.6712, 0.711, 0.8769], ["O", 0.9147, 0.2816, 0.1642], ["Nb", 0.2717, 0.1593, 0.8154], ["Mg", 0.9454, 0.8522, 0.5382], ["O", 0.8994, 0.0923, 0.7354], ["O", 0.0445, 0.9052, 0.6714], ["Mg", 0.1779, 0.587, 0.5132], ["Mg", 0.5027, 0.9288, 0.6393], ["Nb", 0.5221, 0.6908, 0.95], ["O", 0.8254, 0.9813, 0.4956], ["N", 0.3739, 0.2274, 0.7073], ["O", 0.985, 0.5481, 0.1366], ["O", 0.2103, 0.6069, 0.02], ["O", 0.0491, 0.1047, 0.0077], ["O", 0.5675, 0.9053, 0.4772]]}, "run_times": ["r²SCAN and HSE06 on the channel in our DFT code, 2 runs (3 to 12 atoms): 17 to 235 s each on 16 vCPUs (AMD EPYC, Intel Xeon).", "melt, quench and vibrations of the glass with PET-MAD, 6 runs (123 atoms): 2,647 to 3,826 s each on 4 vCPUs (AMD EPYC).", "r²SCAN relaxation of the glass in our DFT code, 6 runs (123 atoms): 185 to 620 s each on 16 vCPUs (AMD EPYC).", "levels of the glass in our DFT code, once with HSE06 and twice with dielectric-dependent PBE0, 6 runs (123 atoms): 442 to 707 s each on 16 vCPUs (AMD EPYC, Intel Xeon).", "melt and quench of the film with PET-MAD, 16 runs (180 atoms): 2,513 to 4,135 s each on 4 vCPUs (AMD EPYC).", "relaxation of the sheet on the film with PET-MAD and D3, 16 runs (216 atoms): 531 to 1,102 s each on 4 vCPUs (AMD EPYC).", "r²SCAN+rVV10 relaxation of the stack in our DFT code, 16 runs (216 atoms): 117 to 343 s each on 16 vCPUs (AMD EPYC, Intel Xeon)."]}